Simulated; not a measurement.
{"formula": "Cs2MgPu2S6", "space_group": "C2/m", "property": "magnetic ground state among collinear orders", "method": {"name": "r²SCAN+rVV10", "program": "dft", "known_error": "On compounds of Ce, Yb and the actinides in our tests, it told rightly whether a magnet has a net moment or is an antiferromagnet in 29 of 41, and gave moments to 30 of 43 that have no magnetic order."}, "notes": ["The moments are spins alone, and a site's is that within a sphere whose radius is about 0.4 of its atom's shortest bond.", "A label such as S1 counts that element's sites, in the structure's order.", "The values with spin–orbit coupling rest on a further run, with no atom moved and the spins started along c. All the others leave it out. A small change in an actinide's spin doesn't show that the coupling matters little.", "A partly filled 5f shell has several states in r²SCAN, and a calculation can end in one that is up to 0.1 eV per atom above the lowest, with another gap and another ranking of the magnetic orders.", "The moments on plutonium are the spins alone, without the orbital moment, which opposes the spin and is usually as large or larger. The real moments on plutonium, and their order, may be quite different, or they may vanish. With five 5f electrons plutonium's real moment is about 1 μB at most, and with six it is zero, so a larger spin here doesn't mean a larger real moment.", "r²SCAN puts the filled 5f levels of plutonium too high and the empty ones too low, so the real gap may be much wider than r²SCAN's.", "With spin–orbit coupling a gap in r²SCAN+rVV10 is usually too narrow, so it needn't be nearer the real one than the gap without."], "caution": "Some of these results are doubtful; see the notes after them.", "values": {"magnetic_order": "ferromagnetic", "kind_of_order_is_decided_in_this_method": false, "net_moment_μB_per_formula_unit": 8.0, "magnetisation_T": 0.28, "site_moments_μB": {"Pu": 4.01, "S1": -0.09, "S2": -0.09}, "with_spin_orbit": {"sizes_of_spin_moments_μB": {"Pu": 3.81}, "net_spin_moment_μB_per_formula_unit": 7.72}, "without_it_on_the_same_k_points": {"sizes_of_spin_moments_μB": {"Pu": 4.02}, "net_spin_moment_μB_per_formula_unit": 8.0}, "list_of_orders": [{"order": "spins opposed in none of the Pu–Pu pairs at 3.90 Å, none at 3.97 Å and all at 8.42 Å", "energy_meV_per_magnetic_atom": -0.1}, {"order": "spins opposed in none of the Pu–Pu pairs at 3.90 Å, none at 3.97 Å and half at 8.42 Å", "energy_meV_per_magnetic_atom": 0.0}, {"order": "parallel spins", "energy_meV_per_magnetic_atom": 0}, {"order": "spins opposed in all of the Pu–Pu pairs at 3.90 Å, none at 3.97 Å and all at 8.42 Å", "energy_meV_per_magnetic_atom": 12.0}]}, "structure": {"cell": {"a": 6.911, "b": 11.717, "c": 8.417, "beta": 104.81}, "sites": [["Cs", "4g", 0, 0.1661, 0], ["Mg", "2c", 0, 0, 0.5], ["Pu", "4h", 0, 0.3336, 0.5], ["S", "4i", 0.2706, 0, 0.3244], ["S", "8j", 0.2241, 0.1665, 0.6749]], "relaxed_in": "r²SCAN+rVV10", "starting_structure": "a calculated one from the Alexandria database"}, "ground_state": {"method": "r²SCAN+rVV10", "program": "dft", "energy_above_hull_meV_per_atom": 30}, "notes_on_the_results": {"notes": ["By their coarse meshes of k-points, the list's energies can be several meV off.", "The magnetic order is undecided, since the lowest states are too close to rank with confidence. One of them has opposed spins and no net moment, and the values are for another.", "This is the lowest state found from 13 collinear starts. The list's distances and energies, per Pu, are from rougher runs with fewer k-points, on the structure relaxed from parallel spins. With the full k-points, and relaxed only where that promised a gain, the best other state lies within 0.1 meV per Pu of it. The list leaves out further states, from +12.2 up."]}}